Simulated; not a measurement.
{"formula": "ZnSc2O4", "space_group": "Fd-3m", "property": "Seebeck coefficient against doping and temperature", "of": {"carriers": "holes"}, "method": {"name": "Boltzmann equation at a constant relaxation time, on HSE06's bands with spin–orbit coupling, as our own script fitted them to its levels and r²SCAN's", "program": "The DFT code and BoltzTraP2 26.3.1"}, "notes": ["BoltzTraP2 interpolated the bands from 52 k-points that symmetry leaves distinct, and misses further points near the edges by about 1 meV.", "Each mass is that of one parabolic band with as many holes and the same conductivity or Seebeck coefficient.", "While one sign of carrier conducts, the coefficient depends on how the relaxation time changes with energy, and not on its length. The second set of values has scattering in proportion to the density of states, which in doped crystals missed measurements by more, nearly always falling short, and sometimes had the wrong sign.", "Doping only moves the Fermi level in the static crystal's bands, which is crude at 10²¹ per cm³. Phonon drag and polarons are left out, and whether the crystal can be so doped or so heated isn't calculated.", "The remaining notes are on the crystal's structure and ground state.", "The gap in r²SCAN is typically 20 to 30% too narrow, by our tests."], "caution": "Some of these results are doubtful; see the notes after them.", "structure": {"origin_choice": 2, "cell": {"a": 8.727}, "sites": [["Zn", "8a", 0.125, 0.125, 0.125], ["Sc", "16d", 0.5, 0.5, 0.5], ["O", "32e", 0.2587, 0.2587, 0.2587]], "relaxed_in": "r²SCAN", "starting_structure": "a calculated one from the Open Quantum Materials Database"}, "values": {"net_doping_per_cm3": [1e+18, 1e+19, 1e+20, 1e+21], "seebeck_coefficient_microvolt_per_K": {"300 K": [700, 502, 306, 126], "600 K": [782, 583, 385, 193], "900 K": [823, 625, 426, 230]}, "seebeck_coefficient_with_scattering_by_density_of_states_microvolt_per_K": {"300 K": [644, 446, 256, 98], "600 K": [737, 538, 342, 155], "900 K": [782, 584, 386, 193]}, "conductivity_over_relaxation_time_1e18_per_ohm_m_s": {"300 K": [0.014, 0.14, 1.4, 14], "600 K": [0.014, 0.14, 1.4, 14], "900 K": [0.013, 0.13, 1.3, 13]}, "fermi_level_below_the_valence_band_top_eV": {"300 K": [-0.14, -0.08, -0.02, 0.07], "600 K": [-0.34, -0.22, -0.1, 0.04], "900 K": [-0.56, -0.38, -0.2, 0.0]}, "conductivity_mass_in_electron_masses": {"300 K": [2.0, 2.0, 2.0, 2.0], "600 K": [2.0, 2.0, 2.0, 2.0], "900 K": [2.1, 2.1, 2.1, 2.2]}, "seebeck_mass_in_electron_masses": {"300 K": [4.9, 4.9, 5.0, 4.8], "600 K": [4.7, 4.7, 4.6, 4.5], "900 K": [4.3, 4.3, 4.3, 4.1]}, "highest_power_factor_over_relaxation_time_1e10_W_per_m_K2_s": {"300 K": 23, "600 K": 52, "900 K": 69}, "doping_at_that_power_factor_per_cm3": {"300 K": 9e+20, "600 K": 1e+21, "900 K": 1e+21}, "seebeck_coefficient_at_that_power_factor_microvolt_per_K": {"300 K": 137, "600 K": 193, "900 K": 230}, "gap_of_these_bands_eV": 4.87}, "ground_state": {"method": "r²SCAN", "program": "dft", "energy_above_hull_meV_per_atom": 41, "magnetic_order": "none"}, "notes_on_the_results": {"notes": ["The bands are r²SCAN's, corrected by a fit to HSE06's own levels at 34 k-points. Near the edges the fit misses a point that is left out of it by about 1 meV, on average.", "The bands have a gap of 4.87 eV, against a gap of 3.66 eV in r²SCAN with spin–orbit coupling.", "Within 0.3 eV of their top, the valence bands have maxima at Γ (one valley, shared by 2 bands) and at Γ (one valley, 0.03 eV lower).", "The highest power factor is sought among the dopings of 10¹⁷ to 10²¹ per cm³ that give the coefficient the carriers' own sign, and leave the Fermi level within 0.5 eV of the gap. At 600 and 900 K it is still rising at one of those limits."], "on_the_method": {"known_error": "In our only tests with gaps over 1 eV in r²SCAN, on three oxides and TiCoSb, whose gaps reach 2.2 eV, it fell short of all 14 measured coefficients, typically by a third."}}, "run_times": {"this_property": ["r²SCAN+SOC single point with band energies, 3 runs (14 atoms, 4×4×4 k-mesh): from 9 s (bands at 10 k-points) to 13 s (bands at 50 k-points) on 16 vCPUs (AMD EPYC), summing to 33 s.", "r²SCAN+SOC single point with band energies (14 atoms, 4×4×4 k-mesh, bands at 4 k-points): 14 s on 4 vCPUs (AMD EPYC).", "Gaussian-process model of a hybrid's correction to the bands, 3 runs: 1 to 2 s each on 4 vCPUs (AMD EPYC), summing to 5 s.", "HSE06+SOC single point with band energies, 2 runs (14 atoms, 3×3×3 k-mesh, light settings): 76 s (bands at 12 k-points) and 94 s (bands at 18 k-points) on 16 vCPUs (AMD EPYC).", "BoltzTraP2, band interpolation and Boltzmann transport (14 atoms, 12 bands, 52 irreducible k-points): 7 s on 4 vCPUs (AMD EPYC).", "BoltzTraP2, band interpolation and search for valleys (14 atoms, 12 bands, 52 irreducible k-points): 3 s on 4 vCPUs (AMD EPYC).", "Together these used 56 vCPU-minutes."]}}